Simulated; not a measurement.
{"formula": "Ti6Co2Ir", "space_group": "Immm", "property": "plasma frequency and Fermi velocity", "method": {"name": "r²SCAN", "program": "The DFT code and BoltzTraP2 26.3.1", "known_error": "In our tests on 28 metals, its plasma frequencies missed the measured ones by 13% in the median and were mostly too high, most of all in the magnets Fe and FeSn, at 1.7 and 2.6 times the measured."}, "notes": ["BoltzTraP2 interpolated the bands from 911 irreducible k-points. The sums over the Fermi surface are at 300 K, without spin–orbit coupling. The plasma frequency is Drude's, unscreened. All electrons are taken to have one mean free path λ, which isn't calculated. Correlations that make electrons heavier are left out.", "The remaining notes are on the crystal's structure and ground state.", "r²SCAN puts the magnetic metals Cr, Fe and Co too low in energy beside many of their compounds, so one that has been made can seem unstable, most of all where that element is among its competing phases."], "values": {"plasma_frequency_eV": 1.62, "rms_fermi_velocity_1e5_m_per_s": 1.21, "resistivity_times_mean_free_path_1e-16_ohm_m2": 25.6, "lowest_plasma_frequency_eV": 1.57, "highest_plasma_frequency_eV": 1.69, "resistivity_times_mean_free_path_along_best_axis_1e-16_ohm_m2": 23.9, "resistivity_times_mean_free_path_along_worst_axis_1e-16_ohm_m2": 27.4}, "structure": {"cell": {"a": 8.045, "b": 8.218, "c": 8.217}, "sites": [["Ti", "8l", 0, 0.2158, 0.1745], ["Ti", "8m", 0.2996, 0, 0.2412], ["Ti", "8n", 0.3174, 0.2872, 0], ["Co", "4e", 0.1478, 0, 0], ["Co", "4i", 0, 0, 0.3543], ["Ir", "2b", 0, 0.5, 0.5], ["Ir", "2d", 0.5, 0, 0.5]], "relaxed_in": "r²SCAN", "starting_structure": "a calculated one from the Alexandria database"}, "ground_state": {"method": "r²SCAN", "program": "dft", "energy_above_hull_meV_per_atom": 76, "magnetic_order": "none"}, "notes_on_the_results": {"notes": ["The plasma frequency is 1.69 eV along c, 1.59 along a and 1.57 along b, with a root mean square of 1.62. On their own k-mesh, these sums have 1.03 states per eV and atom at the Fermi level.", "The resistivity times λ is 23.9 × 10⁻¹⁶ Ω m² along c, 25.8 along a and 27.4 along b, with a harmonic mean of 25.6."]}, "run_times": {"this_property": ["r²SCAN single point with band energies, 8 runs (18 atoms, 192 k-points): from 12 s (bands at 51 k-points) to 67 s (bands at 455 k-points) on 16 vCPUs, summing to 6.6 min.", "BoltzTraP2, band interpolation and Boltzmann transport, 4 runs (18 atoms, 12 bands): from 5 s (51 irreducible k-points) to 9 s (911 irreducible k-points) on 4 vCPUs (Intel Xeon), summing to 26 s.", "Together these used 1.8 vCPU-hours."]}}